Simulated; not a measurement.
{"material": "amorphous SiO₂/largely crystalline HfO₂ with an oxide layer of 50% La and 50% Th", "family": "dipole layers between amorphous silica and largely crystalline hafnia", "design": {"dopant": "Th", "codopant": "La", "share": 50}, "added_cations_1e14_per_cm2": {"La": 3.63, "Th": 3.63}, "method": "Learned potentials made this structure. NEP89 quenched the two films, and PET-MAD relaxed them, and then, with every mass set to 25 u, melted the middle of the stack at 5000 K, held it at 3200 K for 4.5 ps, cooled it to 1400 K in 9 ps and then to 100 K, and relaxed it. r²SCAN at 500 eV (PAW, Γ point, dipole correction) then relaxed it for up to 12 steps, towards 0.12 eV/Å. Atoms tagged 0 stayed where the potentials put them, and those tagged 2 moved as one body. The undoped stacks' and crystalline oxides' values were calculated beforehand in the DFT code, with the same PAW files. A threshold shift is the vacuum step of a blank, which is the same stack with a layer of HfO₂, less this stack's.", "check_against_measurements": "This method missed its check: for six elements, differences between mean shifts were 0.32 V off, where 0.25 was allowed and predicting no change gives 0.44. That supports a large change's direction, and not its size. The other quantities are unchecked. No measured shift was compared for Th.", "limits": "There is no silicon channel, gate metal or fixed charge, and the layer was put at the interface by hand. The potentials have no explicit long-range electrostatics. PET-MAD's energies favour large dipoles more than r²SCAN's do, so it probably exaggerates differences between layers. The slab's free faces can set its gap. The melt's height is fixed by an assumed volume for each oxide, which the added thickness mostly repeats.", "note": "This is one small glass. Its step scatters from glass to glass by 0.6 to 1.2 V, depending on the layer, so only the mean of many is a prediction. A state's shares are as the DFT code divides it among the atoms, and another division would give other shares.", "zero_of_the_shifts": "The blank only adds HfO₂ to HfO₂, which should shift nothing, yet its vacuum step lies 0.26 ± 0.05 V from that of the stack with no layer, for an unknown cause. So the zero of these shifts is unsure by about that much, and those from the blank were mostly more negative than the measured ones.", "threshold_shift_of_all_cells_V": {"mean": -0.472, "standard_error": 0.069, "cells": 128, "mean_from_the_stack_with_no_layer": -0.207}, "r2SCAN": {"vacuum_step_hafnia_less_silica_eV": -0.498, "slab_gap_eV": 4.104, "highest_filled_state_shares": {"Si": 0.0, "O": 0.95, "Hf": 0.05, "Th": 0.0, "La": 0.0}, "lowest_empty_state_shares": {"Si": 0.04, "O": 0.45, "Hf": 0.1, "Th": 0.16, "La": 0.24}, "threshold_shift_V": -0.982, "largest_force_left_eV_per_angstrom": 1.241, "dopants": {"La": {"effective_coordination_number": 4.74, "oxygen_bond_angstrom": 2.39, "share_of_its_oxygens_on_Si": 0.59, "share_of_its_oxygens_on_Hf": 0.59}, "Th": {"effective_coordination_number": 5.49, "oxygen_bond_angstrom": 2.322, "share_of_its_oxygens_on_Si": 0.61, "share_of_its_oxygens_on_Hf": 0.33}}, "Si_O_Si_bridges": 36, "oxygens_on_one_Si": 25, "O_O_bonds": 0}, "structure_from_the_learned_potentials": {"cell_angstrom": [10.5, 10.5, 30.0], "elements": "Si O Si O O O O O O Si O O Si O O O Si O O O Si O O O Si O O O O O Si O Si Si Si Si Si Si O O O O O Si Si O O O Si O O Si O Si Si O O Si O Si O O O O Si O O O O O Si O O Hf O O O O O O O O Hf Hf O Hf O O Hf O O O O O O O O O Hf Hf Hf Hf Hf Hf Hf O Hf O O O O O Hf Hf Hf Hf O O O Hf O O O Hf O O O Hf O O O O O Hf Hf O O O O Hf O Hf O O Th La O O O O Th O O Th La La O O O Th O O La O O O", "tags": "0010100110000100011111110000010100001110001101101101011001100100011011102112212211121121212121122212121112211112112122112222112222121221121212211111111111111111111111", "positions_angstrom": [[4.132, 8.754, 6.104], [2.688, 8.373, 5.402], [10.061, 9.924, 13.347], [7.721, 10.191, 6.465], [8.132, 4.828, 16.092], [3.812, 10.216, 6.712], [1.936, 1.716, 6.222], [1.41, 0.9, 10.512], [0.211, 8.478, 16.217], [5.612, 3.394, 6.816], [0.353, 2.418, 8.312], [10.269, 0.332, 6.818], [8.254, 7.881, 8.639], [7.495, 3.545, 10.414], [8.756, 3.938, 8.074], [3.432, 5.638, 8.522], [9.342, 2.672, 8.905], [3.912, 10.404, 10.66], [2.747, 8.124, 15.662], [5.461, 4.524, 10.992], [1.445, 8.979, 15.28], [4.498, 5.547, 14.956], [10.298, 0.811, 12.55], [1.485, 6.502, 10.32], [0.407, 1.832, 6.774], [3.043, 1.366, 8.492], [9.001, 9.326, 8.622], [4.945, 4.82, 6.392], [0.233, 7.231, 5.723], [4.959, 2.245, 19.202], [9.237, 6.753, 6.162], [3.675, 7.808, 9.831], [8.638, 3.799, 6.447], [2.546, 6.866, 9.147], [3.883, 5.871, 6.967], [1.753, 7.31, 6.249], [2.837, 2.88, 12.434], [6.624, 3.603, 11.86], [2.88, 6.996, 18.845], [9.83, 2.774, 5.946], [2.514, 5.866, 6.072], [5.71, 3.415, 8.42], [3.485, 2.359, 11.033], [3.614, 5.71, 13.576], [7.04, 8.724, 6.246], [5.862, 8.001, 15.436], [7.29, 7.289, 12.527], [8.46, 1.379, 8.428], [6.339, 4.342, 9.555], [6.493, 5.856, 9.116], [4.424, 7.41, 6.992], [7.933, 8.464, 11.632], [5.634, 8.903, 5.442], [4.636, 3.142, 17.849], [0.383, 1.792, 11.392], [9.16, 6.843, 7.785], [8.917, 5.226, 5.734], [2.986, 1.072, 10.088], [9.381, 8.921, 12.19], [3.354, 1.25, 6.923], [6.888, 8.104, 7.767], [6.704, 9.445, 11.364], [7.098, 3.296, 6.15], [4.581, 2.198, 6.412], [8.854, 0.055, 7.578], [1.219, 2.978, 12.184], [4.687, 10.351, 15.18], [1.863, 7.658, 7.869], [3.184, 1.798, 13.619], [8.183, 3.451, 18.866], [5.797, 9.525, 16.097], [8.114, 7.74, 5.499], [9.189, 1.538, 24.544], [9.037, 9.838, 16.761], [8.052, 4.998, 20.998], [6.38, 1.535, 24.594], [9.19, 5.04, 24.541], [5.432, 8.429, 20.344], [1.45, 3.286, 22.782], [3.945, 8.536, 24.545], [7.819, 10.098, 18.775], [0.279, 6.853, 18.865], [0.837, 1.29, 18.234], [10.484, 10.284, 24.17], [4.82, 2.267, 16.507], [3.881, 3.423, 20.545], [3.94, 1.542, 24.54], [10.344, 9.814, 18.503], [7.817, 1.537, 23.071], [0.035, 8.583, 20.786], [3.981, 6.785, 22.585], [0.538, 3.31, 18.791], [9.195, 8.538, 24.544], [5.307, 4.963, 20.601], [0.045, 4.995, 20.544], [3.937, 5.04, 24.545], [6.379, 5.036, 24.595], [3.974, 3.293, 22.585], [6.865, 4.989, 19.307], [5.234, 6.786, 24.171], [4.227, 6.848, 20.431], [2.568, 5.038, 23.069], [9.486, 3.151, 20.404], [9.468, 6.736, 20.538], [1.406, 8.582, 19.366], [6.7, 3.287, 22.781], [10.486, 6.787, 24.166], [7.102, 0.006, 16.167], [9.736, 2.505, 10.505], [8.169, 8.027, 17.004], [5.296, 9.123, 17.627], [9.226, 3.285, 22.587], [3.26, 1.268, 15.584], [1.491, 5.07, 18.971], [7.816, 5.037, 23.07], [6.934, 8.285, 18.909], [9.229, 10.285, 22.587], [1.13, 5.037, 24.592], [2.704, 5.072, 20.816], [9.143, 10.286, 20.37], [1.129, 1.536, 24.598], [6.386, 8.538, 24.596], [6.703, 10.286, 22.779], [5.229, 3.287, 24.168], [2.808, 8.452, 20.901], [3.493, 4.252, 12.873], [6.705, 6.788, 22.784], [5.237, 10.285, 24.169], [1.453, 10.287, 22.782], [3.979, 10.283, 22.588], [8.128, 6.533, 18.981], [9.229, 6.788, 22.584], [5.554, 6.588, 18.61], [2.572, 8.538, 23.071], [2.566, 1.537, 23.071], [2.281, 2.053, 17.084], [2.919, 1.721, 20.947], [1.456, 6.788, 22.777], [1.702, 0.025, 15.572], [10.48, 3.285, 24.171], [8.128, 1.518, 20.975], [7.821, 8.537, 23.072], [1.136, 8.535, 24.594], [8.018, 8.432, 20.802], [9.868, 6.328, 16.593], [0.471, 6.684, 12.392], [2.091, 6.207, 13.742], [4.493, 6.7, 12.636], [9.624, 1.357, 17.069], [7.212, 4.478, 13.056], [5.44, 7.099, 10.701], [3.431, 4.097, 18.473], [8.158, 7.59, 10.233], [4.027, 6.809, 16.806], [5.11, 0.293, 12.507], [4.248, 10.464, 20.108], [1.437, 5.542, 16.984], [0.005, 1.334, 20.162], [2.331, 10.292, 18.793], [7.116, 6.162, 14.485], [5.91, 4.143, 17.658], [9.391, 6.531, 14.351], [7.662, 2.606, 16.746], [6.195, 2.166, 12.374], [0.907, 8.956, 13.668], [9.252, 10.118, 14.683]]}, "structure_after_r2SCAN": {"cell_angstrom": [10.5, 10.5, 30.0], "elements": "Si O Si O O O O O O Si O O Si O O O Si O O O Si O O O Si O O O O O Si O Si Si Si Si Si Si O O O O O Si Si O O O Si O O Si O Si Si O O Si O Si O O O O Si O O O O O Si O O Hf O O O O O O O O Hf Hf O Hf O O Hf O O O O O O O O O Hf Hf Hf Hf Hf Hf Hf O Hf O O O O O Hf Hf Hf Hf O O O Hf O O O Hf O O O Hf O O O O O Hf Hf O O O O Hf O Hf O O Th La O O O O Th O O Th La La O O O Th O O La O O O", "tags": "0010100110000100011111110000010100001110001101101101011001100100011011102112212211121121212121122212121112211112112122112222112222121221121212211111111111111111111111", "positions_angstrom": [[4.132, 8.754, 6.104], [2.688, 8.373, 5.402], [9.996, 10.159, 13.172], [7.721, 10.191, 6.465], [7.841, 5.175, 15.84], [3.812, 10.216, 6.712], [1.936, 1.716, 6.222], [1.401, 1.027, 10.533], [-0.054, 8.759, 16.012], [5.612, 3.394, 6.816], [0.353, 2.418, 8.312], [10.269, 0.332, 6.818], [8.254, 7.881, 8.639], [7.41, 3.633, 10.456], [8.756, 3.938, 8.074], [3.432, 5.638, 8.522], [9.342, 2.672, 8.905], [3.901, 10.561, 10.756], [2.517, 8.584, 15.738], [5.371, 4.709, 10.856], [1.233, 9.381, 15.269], [4.56, 5.593, 14.715], [10.285, 1.118, 12.566], [1.489, 6.508, 10.307], [0.407, 1.832, 6.774], [3.043, 1.366, 8.492], [9.001, 9.326, 8.622], [4.945, 4.82, 6.392], [0.233, 7.231, 5.723], [4.622, 2.446, 18.79], [9.237, 6.753, 6.162], [3.669, 7.853, 9.787], [8.638, 3.799, 6.447], [2.546, 6.866, 9.147], [3.883, 5.871, 6.967], [1.753, 7.31, 6.249], [2.81, 3.146, 12.19], [6.522, 3.9, 11.855], [2.558, 7.221, 18.518], [9.83, 2.774, 5.946], [2.514, 5.866, 6.072], [5.71, 3.415, 8.42], [3.466, 2.584, 10.821], [3.695, 5.922, 13.364], [7.04, 8.724, 6.246], [5.412, 8.222, 15.296], [7.127, 7.985, 12.523], [8.46, 1.379, 8.428], [6.33, 4.406, 9.504], [6.58, 5.89, 8.998], [4.424, 7.41, 6.992], [7.959, 8.845, 11.443], [5.634, 8.903, 5.442], [4.153, 3.245, 17.404], [0.381, 1.988, 11.346], [9.16, 6.843, 7.785], [8.917, 5.226, 5.734], [2.976, 1.181, 10.093], [9.488, 9.182, 11.909], [3.354, 1.25, 6.923], [6.888, 8.104, 7.767], [6.906, 9.934, 10.949], [7.098, 3.296, 6.15], [4.581, 2.198, 6.412], [8.854, 0.055, 7.578], [1.194, 3.252, 11.988], [4.366, 10.521, 14.863], [1.863, 7.658, 7.869], [3.104, 2.079, 13.385], [7.887, 3.718, 18.428], [5.458, 9.761, 15.871], [8.114, 7.74, 5.499], [8.916, 1.798, 24.108], [8.718, 10.08, 16.416], [7.747, 5.28, 20.539], [6.108, 1.796, 24.159], [8.917, 5.3, 24.106], [5.176, 8.66, 19.999], [1.178, 3.547, 22.347], [3.673, 8.797, 24.11], [7.614, 10.266, 18.312], [-0.006, 7.061, 18.478], [0.621, 1.544, 17.76], [10.212, 10.545, 23.735], [4.695, 2.468, 16.026], [3.644, 3.675, 20.128], [3.668, 1.803, 24.104], [10.093, 10.099, 18.116], [7.545, 1.798, 22.636], [-0.248, 8.821, 20.359], [3.709, 7.046, 22.15], [0.274, 3.575, 18.279], [8.923, 8.799, 24.109], [5.044, 5.23, 20.192], [-0.252, 5.214, 20.147], [3.665, 5.301, 24.11], [6.106, 5.296, 24.16], [3.702, 3.554, 22.15], [6.539, 5.244, 18.824], [4.962, 7.047, 23.735], [3.958, 7.096, 20.029], [2.296, 5.298, 22.634], [9.185, 3.386, 19.942], [9.145, 6.972, 20.106], [1.138, 8.822, 18.954], [6.428, 3.548, 22.346], [10.214, 7.047, 23.731], [6.785, 0.207, 15.72], [9.676, 2.618, 10.484], [7.885, 8.183, 16.395], [5.076, 9.644, 17.449], [8.954, 3.546, 22.152], [3.108, 1.486, 15.275], [1.218, 5.297, 18.663], [7.544, 5.298, 22.635], [6.587, 8.532, 18.549], [8.956, 10.546, 22.151], [0.858, 5.298, 24.157], [2.42, 5.304, 20.43], [8.913, 10.526, 19.928], [0.857, 1.796, 24.163], [6.114, 8.799, 24.161], [6.431, 10.546, 22.343], [4.957, 3.548, 23.733], [2.535, 8.719, 20.479], [3.383, 4.573, 12.551], [6.432, 7.049, 22.349], [4.964, 10.546, 23.734], [1.181, 10.548, 22.347], [3.707, 10.544, 22.152], [7.824, 6.815, 18.523], [8.957, 7.049, 22.149], [5.211, 6.863, 18.171], [2.3, 8.799, 22.635], [2.294, 1.798, 22.636], [2.489, 2.371, 16.994], [2.62, 2.013, 20.528], [1.184, 7.049, 22.341], [1.338, 0.467, 15.63], [10.208, 3.546, 23.736], [7.881, 1.766, 20.521], [7.549, 8.798, 22.636], [0.864, 8.796, 24.158], [7.741, 8.693, 20.382], [9.645, 6.574, 16.279], [0.512, 6.895, 12.388], [2.292, 6.588, 13.78], [4.66, 6.906, 12.523], [9.341, 1.611, 16.638], [7.091, 4.999, 12.85], [5.514, 7.208, 10.533], [3.164, 4.457, 18.11], [8.123, 7.651, 10.246], [3.437, 6.698, 16.453], [5.309, 0.472, 12.432], [3.946, 10.716, 19.682], [1.371, 5.827, 16.603], [-0.254, 1.608, 19.649], [2.036, 10.546, 18.415], [6.866, 6.646, 14.363], [5.486, 4.3, 17.31], [9.427, 6.726, 14.053], [7.294, 2.89, 16.316], [6.092, 2.542, 12.561], [0.877, 9.328, 13.62], [8.952, 10.238, 14.34]]}, "run_times": ["melt and quench of 2 cells with the learned potential PET-MAD, 64 runs (166 atoms): 2,621 to 6,286 s each on 4 vCPUs (AMD EPYC, Intel Xeon).", "r²SCAN relaxation, 128 runs (166 atoms): 142 to 2,035 s each on 16 vCPUs (AMD EPYC, Intel Xeon).", "HSE06 single point, 4 runs (166 atoms): 445 to 639 s each on 16 vCPUs (AMD EPYC)."]}